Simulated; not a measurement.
{"formula": "Y3RuSn3", "space_group": "C2/m", "property": "electric field gradients and quadrupole couplings", "method": {"name": "r²SCAN", "program": "dft", "known_error": "In our tests on 74 crystals, none a known magnet or with a U, 83 quadrupole couplings lay typically 10% from the measured ones, but small ones can be far off, and in four salts with nearly degenerate d orbitals Fe's Mössbauer splittings were mostly 1.6 to 3 times too large."}, "notes": ["The gradients are for atoms at rest. Vzz is the tensor's principal value of largest size. A coupling is the size of eQVzz/h, for the isotope's tabulated quadrupole moment Q (Stone, IAEA, INDC(NDS)-0833, 2021). A site's number counts its element's sites in the structure's order.", "Spin–orbit coupling is left out, which can move the gradients at and beside Sn. In our tests it moved some heavy elements' by next to nothing, and Bi's in Bi₂Se₃ by over half.", "The gradients are those of the magnetic state, whose order, uneven filling of the orbitals or slight distortion can give a site a gradient or an asymmetry that the structure's symmetry forbids. Where it makes a site's atoms differ, the largest is given. An NQR line leaves out the hyperfine field of that order, which would split it."], "caution": "The crystal's structure or ground state is in some doubt; see the notes after the results.", "structure": {"cell": {"a": 11.139, "b": 4.441, "c": 15.002, "beta": 108.68}, "sites": [["Y", "4i", 0.0216, 0, 0.3822], ["Y", "4i", 0.1009, 0, 0.9225], ["Y", "4i", 0.2361, 0, 0.2419], ["Ru", "4i", 0.2596, 0, 0.6163], ["Sn", "4i", 0.3506, 0, 0.4638], ["Sn", "4i", 0.3756, 0, 0.923], ["Sn", "4i", 0.4776, 0, 0.7652]], "relaxed_in": "r²SCAN", "starting_structure": "a calculated one from the Alexandria database"}, "values": {"sites": {"Y1": {"Vzz_1e21_V_per_m2": -5.77, "asymmetry": 0.26}, "Y2": {"Vzz_1e21_V_per_m2": 1.94, "asymmetry": 0.33}, "Y3": {"Vzz_1e21_V_per_m2": 2.33, "asymmetry": 0.32}, "Ru": {"Vzz_1e21_V_per_m2": 4.99, "asymmetry": 0.01, "Vzz_axis": "towards a neighbouring Sn", "isotope": "101Ru", "quadrupole_coupling_size_MHz": 55.5, "highest_NQR_line_MHz": 16.6}, "Sn1": {"Vzz_1e21_V_per_m2": 16.1, "asymmetry": 0.72}, "Sn2": {"Vzz_1e21_V_per_m2": -12.4, "asymmetry": 0.49}, "Sn3": {"Vzz_1e21_V_per_m2": 17.1, "asymmetry": 0.22}}}, "ground_state": {"method": "r²SCAN", "program": "dft", "energy_above_hull_meV_per_atom": 24, "magnetic_order": "ferromagnetic", "kind_of_order_is_decided_in_this_method": false}, "notes_on_the_results": {"notes": ["By Löwdin's projections, Ru's d orbitals hold 7.60 electrons, and dxy + dx²−y² − (dxz + dyz)/2 − dz² is −0.05, with z along the axis of Vzz. These counts move charge from anions to cations, so they compare only between sites with like neighbours, and to about 0.03 electron. A positive imbalance makes Vzz more positive, but uneven p orbitals, which aren't counted, often outweigh it.", "At Y1, Y2, Y3, Sn1, Sn2 and Sn3, a coarser mesh of k-points may change the gradient by up to a quarter, or by 0.04 × 10²¹ V/m² where it is small.", "The remaining notes are on the crystal's structure and ground state.", "The magnetic order is undecided, since the lowest states are too close to rank with confidence. DFT often gives a metal weak moments that the real one lacks, so this one's may not be real."]}, "run_times": {"this_property": ["r²SCAN single point with electric field gradients, 2 runs (14 atoms, spin-polarised): 73 s (288 k-points) and 3.4 min (576 k-points) on 16 vCPUs.", "r²SCAN single point (14 atoms, 288 k-points, spin-polarised): 83 s on 16 vCPUs (AMD EPYC).", "Together these used 95 vCPU-minutes."]}}